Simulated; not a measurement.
{"film": "amorphous Ga–Zn oxide (Ga:Zn = 5:1)", "defect": "an oxygen vacancy", "method": "Plane-wave PAW DFT in VASP 6.6.1, with the potentials In_d, Ga_d_GW, Zn, O and H, at 450 eV, in a periodic amorphous cell of about 72 metal atoms, made self-consistent at the one k-point (¼, ¼, ¼). Each run begins with a rough one in PBEsol, which in a charged cell gives a BRMIX warning, as it starts from neutral atoms. Every run is a single point at a structure that r²SCAN relaxed in our DFT code, in a cell that a learned potential had quenched. A defect's structure is a minimum from a search about one site. It needn't be the lowest there, nor its charge the stable one. The cell has one defect for about 100 O, and a uniform background cancels any charge. Its O are matched to the perfect film's by the least movement, which also names any vacant site, and a distance from the defect is from the nearest of that site and its H. The O K edge is the absorption of X-rays by one O's 1s electron, in the dipole approximation, as the mean of three polarisations. The cell is made self-consistent, without spin, with a whole 1s electron or half of one taken from that O and from the cell, in the meta-GGA r²SCAN or LAK. With that density held, the empty levels are found at four special k-points. A line's energy is its level, plus the cost in total energy of the whole hole in the same functional, plus one constant for each method, which puts crystalline ZnO's highest peak at 537.6 eV, the median of seven published spectra, which span 1.1 eV. Lines are Gaussians, 1 eV wide at half height, and there are no vibrations or excitations of a second electron. Everything is for 528 to 548 eV. The edge is where the cross-section first reaches 0.25 Mb, the mean energy is weighted by it, and a peak is a maximum that stands out by 3% of the highest. An initial-state shift is the depth of r²SCAN's 1s level with no hole, less the mean in the perfect cell. For that, the levels of the half of the atoms that lie furthest from the defect are aligned with the perfect cell's. The O is the hydroxyl's, or at a vacancy the one within 4 Å whose level the vacancy changes most, up or down. It's compared with the O at the same site of the perfect film. A film's spectrum would be the mean over all its O. In, Ga and Zn count as bonded to O within 2.65, 2.35 and 2.5 Å, and to H within 2.45, 2.2 and 2.25, and H to O within 1.3.", "film's_making": "The film is modelled by 8 cubic, periodic and stoichiometric cells of 174 atoms, with no surface and no hydrogen of their own. A learned potential cooled each from a melt, at 10 K/ps from 1,900 to 700 K, at no pressure. r²SCAN relaxed the cells to zero pressure, though a cube keeps a shear stress of about 1 GPa, and aged them: it put a vacancy (neutral, and +2) or a proton at each O, or a hydride beside each metal atom, relaxed, undid that and relaxed again, and kept any form that was over 0.04 eV lower with no O–O or metal–metal bond. A wider search can still find lower ones. A sputtered or ALD film isn't made so, and its structure may differ.", "known_errors": "At three sites in r²SCAN with a whole hole, a 3×3×3 mesh in place of the four k-points changed the cross-section by 1% on average, and moved the edge and peaks by at most 0.1 eV, though a faint peak can come or go. No larger cell was tried, and no second code has repeated a spectrum.", "lab_check": "Six measured peaks of crystalline β-Ga₂O₃, In₂O₃ and Mg(OH)₂ were compared with our nearest ones. On the scale that we had fixed beforehand, from the highest peaks of ZnO and MgO, r²SCAN's with a whole hole were 1.0 eV off on average, or 30% of the peaks' spacing, which misses our bar of 15%. That matched different peaks of MgO, so after seeing the spectra we set the scale here on ZnO alone. On it the miss is 0.5 eV (15%) with a whole hole in either functional, which is no fresh test. Half a hole does as well on the oxides, but gives no separate first peak in the hydroxide. The heights weren't checked, and we found no measured spectrum of a film like these or of a defect.", "series": "O K edges: oxygen vacancies in amorphous Ga–Zn oxide (Ga:Zn = 5:1)", "cell": {"name": "cell 1, site 136", "atoms_with_no_defect": "Ga60 Zn12 O102", "side_Å": 12.77, "film's_density_g/cm³": 5.2}, "charge": "0", "metals_about_the_vacant_site_in_the_perfect_film": "Ga3", "atoms_within_4_Å_of_the_defect_or_described_below,_by_their_numbers_in_this_cell,_xyz_in_Å": "the vacant site: 0.00 0.00 0.00; Ga 8: 0.81 -0.34 -1.15; Ga 34: -0.94 1.18 -0.01; Ga 20: -0.65 -1.83 0.91; O 133: 0.16 -2.22 -0.91; O 134: -0.25 1.99 1.61; O 155: 1.10 -1.85 1.66; O 126: -2.33 -1.72 -0.06; O 161: -1.64 -0.64 2.33; O 127: 2.67 0.76 0.94; O 93: 0.23 0.22 -2.95; O 97: -2.78 1.03 0.53; O 89: 2.58 -0.82 -1.38; O 78: -1.36 2.65 -1.02; Ga 9: 1.72 1.88 1.96; Ga 12: -0.80 0.91 3.12; O 120: 2.12 1.82 -2.07; Zn 68: -1.73 -2.48 -1.80; O 106: 1.04 0.61 3.33; O 104: -2.61 0.41 -2.43; Ga 22: -3.36 -0.63 1.12; Ga 25: 1.55 -1.17 3.42; Ga 18: -1.37 -0.21 -3.70", "O": "atom 127", "is": "the most changed O within 4 Å", "neighbours_(and_how_many_O_each_metal_has)": "Ga at 1.78 Å (4 O), Ga at 1.79 Å (5 O)", "from_the_defect_Å": 2.93, "in_the_perfect_film": "Ga at 1.84 Å (4 O), Ga at 1.88 Å (5 O), Ga at 1.94 Å (4 O)", "moved_from_there_Å": 0.1, "initial-state_shift_in_r²SCAN_eV": -1.33, "of_which_the_change_from_the_perfect_film_eV": -1.37, "absorption_in_the_perfect_film": {"cross-section_in_Mb_at_every_0.5_eV_from_528_eV": {"r²SCAN, whole hole": "0.00 0.00 0.00 0.00 0.00 0.00 0.00 0.01 0.04 0.10 0.24 0.52 0.93 1.30 1.12 0.80 0.85 0.95 0.81 0.71 0.81 0.90 0.91 0.93 0.80 0.64 0.57 0.54 0.49 0.43 0.39 0.37 0.34 0.32 0.31 0.30 0.31 0.33 0.32 0.34 0.36", "r²SCAN, half a hole": "0.00 0.00 0.00 0.00 0.00 0.00 0.01 0.02 0.05 0.11 0.20 0.36 0.67 0.97 0.93 0.88 1.00 1.00 0.85 0.85 1.01 1.07 1.11 1.13 1.03 0.90 0.84 0.78 0.66 0.58 0.53 0.49 0.43 0.40 0.38 0.37 0.39 0.38 0.40 0.41 0.40", "LAK, whole hole": "0.00 0.00 0.00 0.00 0.00 0.00 0.00 0.02 0.05 0.12 0.26 0.53 0.94 1.29 1.07 0.78 0.84 0.93 0.77 0.68 0.78 0.87 0.89 0.90 0.76 0.61 0.54 0.52 0.46 0.42 0.39 0.37 0.35 0.32 0.30 0.29 0.31 0.32 0.31 0.33 0.35"}, "peaks_in_eV_(and_Mb)": {"r²SCAN, whole hole": "534.6 (1.32), 536.4 (0.95), 539.3 (0.93)", "r²SCAN, half a hole": "534.6 (0.99), 536.2 (1.03), 539.3 (1.14)", "LAK, whole hole": "534.5 (1.30), 536.4 (0.93), 539.3 (0.90)"}, "edge_eV": {"r²SCAN, whole hole": 533.02, "r²SCAN, half a hole": 533.19, "LAK, whole hole": 532.98}, "mean_energy_eV": {"r²SCAN, whole hole": 538.9, "r²SCAN, half a hole": 539.43, "LAK, whole hole": 538.87}}, "absorption_with_the_defect": {"cross-section_in_Mb_at_every_0.5_eV_from_528_eV": {"r²SCAN, whole hole": "0.00 0.00 0.00 0.00 0.01 0.06 0.14 0.24 0.37 0.57 0.82 0.93 0.88 0.74 0.69 0.68 0.66 0.62 0.64 0.74 0.78 0.70 0.62 0.59 0.54 0.51 0.48 0.47 0.43 0.40 0.40 0.43 0.42 0.42 0.43 0.42 0.41 0.41 0.41 0.42 0.41", "r²SCAN, half a hole": "0.00 0.00 0.00 0.01 0.03 0.07 0.12 0.18 0.29 0.48 0.67 0.80 0.89 0.87 0.81 0.77 0.75 0.72 0.75 0.87 0.94 0.86 0.78 0.73 0.69 0.63 0.64 0.62 0.55 0.50 0.49 0.48 0.48 0.50 0.49 0.49 0.49 0.49 0.50 0.49 0.47", "LAK, whole hole": "0.00 0.00 0.00 0.00 0.02 0.07 0.16 0.25 0.36 0.55 0.82 0.93 0.85 0.71 0.67 0.68 0.64 0.59 0.63 0.73 0.77 0.68 0.60 0.57 0.52 0.49 0.46 0.46 0.42 0.40 0.41 0.43 0.42 0.41 0.41 0.40 0.40 0.40 0.40 0.40 0.39"}, "peaks_in_eV_(and_Mb)": {"r²SCAN, whole hole": "533.6 (0.93), 537.9 (0.79), 545.0 (0.43)", "r²SCAN, half a hole": "534.1 (0.90), 537.9 (0.95)", "LAK, whole hole": "533.5 (0.93), 537.9 (0.77), 543.5 (0.43)"}, "edge_eV": {"r²SCAN, whole hole": 531.52, "r²SCAN, half a hole": 531.87, "LAK, whole hole": 531.5}, "mean_energy_eV": {"r²SCAN, whole hole": 538.72, "r²SCAN, half a hole": 539.08, "LAK, whole hole": 538.68}}, "change_from_the_perfect_film_eV": {"edge": {"r²SCAN, whole hole": -1.5, "r²SCAN, half a hole": -1.32, "LAK, whole hole": -1.48}, "mean energy": {"r²SCAN, whole hole": -0.19, "r²SCAN, half a hole": -0.35, "LAK, whole hole": -0.19}}, "run_times": ["r²SCAN ground state, with core levels and field gradients, in VASP, 2 runs (173 to 174 atoms): 551 to 594 s each on 16 vCPUs (AMD EPYC, Intel Xeon).", "r²SCAN single point with a core hole, and its absorption at that density, in VASP, 2 runs (173 to 174 atoms): 1,864 to 2,173 s each on 16 vCPUs (AMD EPYC, Intel Xeon).", "r²SCAN single point with half a core hole, and its absorption at that density, in VASP, 2 runs (173 to 174 atoms): 1,804 to 1,849 s each on 16 vCPUs (AMD EPYC, Intel Xeon).", "LAK single point with a core hole, and its absorption at that density, in VASP, 2 runs (173 to 174 atoms): 1,393 to 1,848 s each on 16 vCPUs (AMD EPYC).", "LAK ground state, with core levels and field gradients, in VASP, 2 runs (173 to 174 atoms): 617 to 842 s each on 16 vCPUs (Intel Xeon)."]}